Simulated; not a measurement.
{"formula": "CuGeO3", "space_group": "P-1", "property": "magnetic ground state among collinear orders", "method": {"name": "r²SCAN", "program": "dft", "known_error": "On insulators without a U in our tests, it told rightly whether a magnet has a net moment or is an antiferromagnet in 124 of 135, missed measured ordered moments by 0.4 μB on average, and gave an order to 9 of 22 that really have none. Its competing phases and elements may have used any of our builds. Put on one zero, their energies agreed within 0.13 meV per atom in nine of ten, but about one magnetic run in fifty ended in another state."}, "notes": ["The moments are spins alone, and a site's is that within a sphere whose radius is about 0.4 of its atom's shortest bond.", "A label such as Cu1 counts that element's sites, in the structure's order."], "caution": "Some of these results are doubtful; see the notes after them.", "structure": {"cell": {"a": 5.106, "b": 6.295, "c": 7.36, "alpha": 86.75, "beta": 76.26, "gamma": 82.17}, "sites": [["Cu", "2i", 0.2453, 0.0926, 0.3978], ["Cu", "2i", 0.25, 0.718, 0.7668], ["Ge", "2i", 0.2035, 0.6109, 0.2874], ["Ge", "2i", 0.2739, 0.1971, 0.8952], ["O", "2i", 0.0977, 0.1444, 0.1181], ["O", "2i", 0.0977, 0.4253, 0.7885], ["O", "2i", 0.1213, 0.8061, 0.4595], ["O", "2i", 0.372, 0.3749, 0.3602], ["O", "2i", 0.3788, 1.0004, 0.725], ["O", "2i", 0.4234, 0.7063, 0.0863]], "relaxed_in": "r²SCAN", "starting_structure": "a calculated one from the Alexandria database"}, "values": {"magnetic_order": "antiferromagnetic", "kind_of_order_is_decided_in_this_method": true, "net_moment_μB_per_formula_unit": 0.0, "site_moments_μB": {"Cu1": [0.69, -0.69], "Cu2": [0.68, -0.68], "O1": [0.07, -0.07], "O2": [0.04, -0.04]}, "list_of_orders": [{"order": "the ground state's order (spins opposed in all of the Cu1–Cu2 pairs at 2.93 Å, all of the Cu1–Cu1 pairs at 2.94 Å, all of the Cu1–Cu2 pairs at 3.13 Å and none of the Cu2–Cu2 pairs at 4.77 Å)", "energy_meV_per_magnetic_atom": -10.4}, {"order": "spins opposed in all of the Cu1–Cu2 pairs at 2.93 Å, none of the Cu1–Cu1 pairs at 2.94 Å, none of the Cu1–Cu2 pairs at 3.13 Å and none of the Cu2–Cu2 pairs at 4.77 Å", "energy_meV_per_magnetic_atom": -9.9}, {"order": "spins opposed in all of the Cu1–Cu2 pairs at 2.93 Å, all of the Cu1–Cu1 pairs at 2.94 Å, all of the Cu1–Cu2 pairs at 3.13 Å and all of the Cu2–Cu2 pairs at 4.77 Å", "energy_meV_per_magnetic_atom": -9.9}, {"order": "parallel spins", "energy_meV_per_magnetic_atom": 0}]}, "ground_state": {"method": "r²SCAN", "program": "dft", "energy_above_hull_meV_per_atom": 62}, "notes_on_the_results": {"notes": ["By their coarse meshes of k-points, the list's energies can be several meV off.", "Another structure of this formula, a measured one (COD 1539510) in space group Pmma, lies 25 meV per atom below the crystal.", "Spins are opposed in all of the Cu1–Cu1 pairs at 2.95 Å and in all of the Cu1–Cu2 pairs at 2.95 Å.", "This is the lowest state found from 35 collinear starts. The list's distances and energies, per Cu, are from rougher runs with fewer k-points, on the structure relaxed from parallel spins. With the two compared states relaxed and with the full k-points, this state lies 11.8 meV per Cu below parallel spins. The list leaves out further states, from −9.9 up.", "Without a U, the gap in r²SCAN of a compound with moments on an open d shell can be several times too narrow."]}}